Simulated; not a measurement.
{"formula": "Hf2Co2Pt2ZnAl", "space_group": "P-4m2", "property": "a calculation that gave no result", "of": {"calculation": "magnetocrystalline anisotropy", "settings": {"functional": "r2SCAN", "self-consistent": false}}, "method": {"name": "magnetocrystalline anisotropy, for the crystal as relaxed in r²SCAN", "program": "dft"}, "notes": ["The remaining notes are on the crystal's structure and ground state.", "r²SCAN puts the magnetic metals Cr, Fe and Co too low in energy beside many of their compounds, so one that has been made can seem unstable, most of all where that element is among its competing phases.", "r²SCAN can give a metal moments that are too large, or that the real one lacks, and can choose the wrong order."], "structure": {"cell": {"a": 4.418, "c": 6.239}, "sites": [["Hf", "1a", 0, 0, 0], ["Hf", "1c", 0.5, 0.5, 0.5], ["Co", "2g", 0, 0.5, 0.2505], ["Pt", "2g", 0, 0.5, 0.7444], ["Zn", "1b", 0.5, 0.5, 0], ["Al", "1d", 0, 0, 0.5]], "relaxed_in": "r²SCAN", "starting_structure": "a calculated one from the Open Quantum Materials Database"}, "ground_state": {"method": "r²SCAN", "program": "dft", "energy_above_hull_meV_per_atom": 19, "magnetic_order": "antiferromagnetic"}, "notes_on_the_results": {"notes": ["The anisotropy is not settled, since the spins' response to spin–orbit coupling comes out unstable. An unstable response may be the method's fault, or the calculated collinear order may be no minimum."]}, "run_times": {"this_calculation": ["r²SCAN single point with force-theorem magnetic anisotropy, stopped by an error, 3 runs (16 atoms, 216 k-points, spin-polarised): 2.3 to 4.5 min each on 16 vCPUs, summing to 10 min."]}}